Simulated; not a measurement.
{"formula": "ScAl2", "space_group": "Fd-3m", "property": "surface energy and work function", "of": {"face": "(1 1 0)", "terminations": ["ScAl, with Al at 1.34 Å beneath it as cut", "Al, with ScAl at 1.34 Å beneath it as cut"]}, "method": {"name": "r²SCAN on a slab", "program": "dft", "known_error": "In our r²SCAN tests, work functions were 0.2 eV too low on average and up to 0.7 (37 faces of 16 crystals), and five elements' mean surface energies within 21% of measurement; compounds' are untested."}, "notes": ["The surface stress is rough: in our test on one face of a metal, it went from 0.8 to 1.9 N/m with the mesh and the thickness.", "The cut breaks 34.7 Sc–Al (3.13 Å), 14.9 Al–Al (2.67 Å) and 5.0 Sc–Sc (3.27 Å) bonds per nm², for the two new faces together.", "The slab's two sides differ, so its energy and stress are their means, and any pair of numbers is in the order of the terminations.", "The slab is bare and stoichiometric. A learned potential (PET-OMat) chose its cut and starting positions, from which r²SCAN relaxed it, with its middle held. A reconstruction may have been missed, and no other thickness was tried."], "caution": "The crystal's structure or ground state is in some doubt; see the notes after the results.", "structure": {"origin_choice": 2, "cell": {"a": 7.556}, "sites": [["Sc", "8a", 0.125, 0.125, 0.125], ["Al", "16d", 0.5, 0.5, 0.5]], "relaxed_in": "r²SCAN", "starting_structure": "a calculated one from the Materials Project", "slab": {"atoms": 30, "thickness_A": 13.4, "surface_cell": {"a": 5.34, "b": 7.56, "gamma": 90.0}}}, "values": {"mean_surface_energy_J_per_m2": 1.56, "work_function_eV": [3.52, 4.4], "mean_tensile_surface_stress_averaged_over_directions_N_per_m": 1.2, "outer_atoms_move_out_from_slab_middle_A": [{"Sc": -0.21, "Al": -0.03}, {"Al": -0.07}]}, "ground_state": {"method": "r²SCAN", "program": "dft", "energy_above_hull_meV_per_atom": 0, "magnetic_order": "none"}, "notes_on_the_results": {"notes": ["Another cut of this face gives 1.51 J/m².", "The remaining notes are on the crystal's structure and ground state.", "Learned potentials relaxed some other structures of this formula and put them higher, and DFT didn't calculate them, so one may still be lower."]}, "run_times": {"this_property": ["The learned potential PET-OMat, first guess at the structure, which DFT may not use (6 atoms): 7 s on 4 vCPUs (Intel Xeon).", "The learned potential PET-OMat, screening and relaxations of candidate slabs, 3 runs (at most 112 atoms): from 32 s (1 face) to 76 s (7 faces) on 16 vCPUs, summing to 2.5 min.", "r²SCAN relaxation in a fixed cell, 5 runs (cell with vacuum): from 16 s (24 atoms, 49 k-points, 5 steps) to 41 s (30 atoms, 35 k-points, 6 steps) on 16 vCPUs (AMD EPYC), summing to 2.1 min.", "r²SCAN single point, 6 runs: from 19 s (24 atoms, 121 k-points, cell with vacuum) to 53 s (30 atoms, 88 k-points, cell with vacuum) on 16 vCPUs (AMD EPYC), summing to 2.9 min.", "r²SCAN single point, 3 runs (6 atoms): from 27 s (1,815 k-points) to 50 s (2,200 k-points) on 4 vCPUs (AMD EPYC), summing to 1.8 min.", "Together these used 2.2 vCPU-hours.", "These runs were for 5 cuts of its faces together."]}}